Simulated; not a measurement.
{"property": "capture of carriers at a defect's level", "host": "crystalline InGaZnO₄, with Ga and Zn ordered in rows", "formula": "InGaZnO4", "space_group": "P2/m", "defect": "Hf on a site of In next to an interstitial O", "symbol": "Hf_In–O_i", "level": "(+2/+1)", "lies_on": "site 1 of In's 2 kinds (6 O at a mean 2.19 Å in the crystal)", "series": ["Capture at the levels of Hf_In–O_i in crystalline InGaZnO₄, with Ga and Zn ordered in rows", "Capture at the (+2/+1) level of Hf_In in crystalline InGaZnO₄, with Ga and Zn ordered in rows, alone and with a neighbouring defect", "Capture at the (+2/+1) level of O_i in crystalline InGaZnO₄, with Ga and Zn ordered in rows, alone and with a neighbouring defect"], "method": "Every value is calculated by DFT, and not measured, in our plane-wave PAW DFT code. Each is under its method's name: the screened hybrid HSE06; DD-r²SCAN, which is r²SCAN with a share of 1/ε∞ = 0.247 of unscreened exact exchange; the middle-range hybrid HISS; or plain r²SCAN, whose gap is too narrow. The cell has 168 sites, on r²SCAN's lattice, with one mean-value k-point and smooth cutoffs centred on 510 eV (HSE06 and HISS) and 540 eV (DD-r²SCAN and r²SCAN). Each charge's start came from a search of many sites, shapes and spins in r²SCAN and HSE06, on an earlier build. HSE06 relaxed those starts. To find two states that a downhill path joins, one charge's structure is then given the other charge and relaxed. Each method relaxed both states at those spins, and followed each along the line through the minima, with closed shells kept unpolarised. Lower electronic states were searched for at both minima's structures, and not at the other points. The points take a looser SCF tolerance than the default, which moved a test's energy by under 0.2 meV. Where the carrier leaves its orbital on the defect, the difference of the two curves is extended as a straight line. Levels have Kumagai and Oba's correction (Phys. Rev. B 89, 195205), and count from that method's own band edges. The ions beyond the cell are added, as a second vibration that a point charge displaces, to the relaxation energies, Huang–Rhys factors, light, barriers and cross-sections. Cross-sections follow Alkauskas, Yan and Van de Walle (Phys. Rev. B 90, 075202), on each method's anharmonic curves. All take HSE06's electron–phonon coupling with the bands within 26 meV of the edge, uncorrected for the cell's charge, and a point charge's Sommerfeld factor at HSE06's harmonic mean mass. That analysis is by our own code. There is no spin–orbit coupling, dispersion term, vibrational entropy or narrowing of the gap by vibrations.", "lab_check": {"result": "This kind missed most of the marks that were set before it was compared with measurements. Only its levels passed. The figures are HSE06's, mostly for Si, Ge and GaN, and no gate oxide or silicon nitride was checked.", "levels": "Passed in HSE06 and DD-r²SCAN, and missed in the other two. 55 of 57 were found, and missed by 0.13 eV on average (10% of the gap), and by up to 0.67. DD-r²SCAN's missed by 0.13, HISS's by 0.18 and r²SCAN's by 0.28. Differences within a host missed by 0.14 eV, which is 90% of their mean size, though those over 0.2 eV had the right sign in 93% of pairs. The only three in oxides (Ga₂O₃ and ZnO) were all about 0.4 eV too shallow (34 to 71% of their depth). HSE06's gaps of GaN and AlN are 8% too narrow, and the other hybrids' 5 to 16% too wide. Oxides' gaps may be further off.", "relaxation_energies": "Missed. 20 were too large by 0.17 eV on average (53% of the measured mean), as an offset and not a factor, and the other hybrids' were larger still. In GaN about 0.07 eV of that comes from how the measured ones are defined. Changes within a host were good to 28%, and those over 0.1 eV had the right sign in 96% of pairs. Ten phonon energies were 37% too low, largely as they leave out the ions beyond the cell.", "light": "Missed. All 16 energies were too low, by 0.45 eV on average (17%; DD-r²SCAN's missed by 12% and HISS's by 11%) and by up to 1.3 in ZnO, though changes over 0.2 eV within a host all had the right sign. Ten widths in GaN were within 11% on average, but their order was unreliable.", "cross_sections": "Missed badly. 30 of 44 got a value. The 16 that release under three times their relaxation energy were off by a median factor of 10, and by up to 10⁵. The other 14 were off by a median factor of about 6,000, and by up to 10¹⁰ or more, nearly all too low, as were all 7 at attractive centres.", "barriers": "Missed. The cross-sections' own had a value for only 11, which missed by 0.02 eV on average, or as much as their size. Of the 16 classical barriers on the curves, 8 were under 0.1 eV, and the rest were 0.12 to 2.3 eV. So a high barrier or a small cross-section here doesn't show that the real capture is slow."}, "known_error": "A random sample, of 69 levels of 25 defects, was repeated in HSE06 in a cell about twice as large, at one k-point. In gaps over 2 eV the levels moved by 0.3% of the gap on average, the relaxation energies by 1.5% of their mean and the barriers by 5% of theirs. In narrower gaps those were 1.3%, 7% and 27%, the last mostly in a few cases. Cross-sections typically moved under twofold, but at worst by over 10⁵ (in Ge). By the later, fuller set of those repeats, about one in nine distances between the minima, and one in seven Huang–Rhys factors, moved by 10% or more. Searching 26 crossings in all coordinates changed their barriers by about 20% of their mean, and lowered 5 by over 0.1 eV. In a small cell, VASP's HSE06 repeated 172 sums of the two relaxation energies to 0.3% of their mean in the wider gaps, and to 0.5% in the narrower. In one more it ended in another electronic state, and was 55% higher. A barrier that rests on an extended curve is rough. Searching 61 defects again, with three times the random moves, found a lower state at 7 of their 183 stable charges (4%).", "definitions": "Q is the mass-weighted distance along the straight line from the higher charge's minimum (x = 0) to the lower's (x = 1). A charge's relaxation energy is its energy at the other's structure above its own minimum. Its phonon energy is from the cell's curvature along Q about that minimum, and its Huang–Rhys factor counts the phonons in its relaxation. A barrier on the curves is the least classical energy at which the two states meet, with the carrier at its band's edge. Tunnelling or a crossing off the line can make a real activation energy far lower, and a repulsive centre's field adds to it. Marcus's is (released − λ)²/4λ, for the mean relaxation energy λ, where the two are within twofold. A capture is inverted if it releases more than the final charge's relaxation energy. Light's energies are vertical ones, between the level and that band's edge. They're given where they lie in the gap and both charges keep the carrier on the defect, and don't show that it glows. A width is at half height, for a Gaussian. It takes one vibration along the line for all those in the cell, and so is narrower than they would give wherever soft and stiff ones both take part. A cross-section is for direct capture by many phonons alone, into one final structure, and is the coefficient over √(3kT/m), with the density-of-states mass. It leaves out capture through excited or hydrogen-like states, other vibrations, Auger capture and light, so a real one can be far larger. The carrier is taken to be in its band, though many oxides trap holes by themselves. A host's atom between the sites, with an empty site beside it, has sometimes just swung aside by about 1 Å, with its bonds whole. A small v is a vacancy.", "notes_with_values_in_HSE06_unless_they_name_another_method": ["Some of these results are doubtful; see the notes after them."], "band_gap_eV": {"HSE06": 3.02, "DD-r²SCAN": 4.08, "HISS": 4.04, "r²SCAN": 1.79}, "level_above_valence_band_eV": {"HSE06": 0.53, "DD-r²SCAN": 1.06, "HISS": 0.99, "r²SCAN": -0.36}, "distance_between_the_minima_u½Å": {"HSE06": 3.45, "DD-r²SCAN": 3.55, "HISS": 3.66, "r²SCAN": 2.95}, "longest_move_of_an_atom_Å": {"HSE06": 0.19, "DD-r²SCAN": 0.19, "HISS": 0.19, "r²SCAN": 0.16}, "part_of_each_relaxation_energy_from_ions_beyond_the_cell_eV": 0.26, "states": [{"charge": 2, "net_spin_μB": 1, "structure_in_HSE06": "One Hf lies 0.53 Å from a 6-fold site of In, with 7 O at 2.05 to 2.31 Å. One O lies 0.73 Å from a 4-fold site of O, with 1 O at 1.30 Å, 1 Ga at 2.22 Å and 1 Hf at 2.31 Å. Those two atoms are 2.31 Å apart.", "relaxation_is_a_rough_one_from_an_extended_curve_in": "HSE06 and r²SCAN", "relaxation_energy_eV": {"HSE06": 1.24, "DD-r²SCAN": 1.34, "HISS": 1.48, "r²SCAN": 0.91}, "phonon_energy_meV": {"HSE06": 27, "DD-r²SCAN": 28, "HISS": 28, "r²SCAN": 22}, "Huang_Rhys_factor": {"HSE06": 40.0, "DD-r²SCAN": 42.0, "HISS": 48.0, "r²SCAN": 33.0}}, {"charge": 1, "net_spin_μB": 0, "structure_in_HSE06": "One Hf lies 0.39 Å from a 6-fold site of In, with 7 O at 2.07 to 2.36 Å. One O lies 0.78 Å from a 4-fold site of O, with 1 O at 1.42 Å, 1 Ga at 1.98 Å and 1 Hf at 2.20 Å. Those two atoms are 2.20 Å apart.", "relaxation_energy_eV": {"HSE06": 1.52, "DD-r²SCAN": 1.61, "HISS": 1.69, "r²SCAN": 1.18}, "phonon_energy_meV": {"HSE06": 31, "DD-r²SCAN": 31, "HISS": 31, "r²SCAN": 31}, "Huang_Rhys_factor": {"HSE06": 44.0, "DD-r²SCAN": 47.0, "HISS": 49.0, "r²SCAN": 34.0}}], "electron_capture": {"reaction": "Hf_In–O_i(+2) + e⁻ → Hf_In–O_i(+1)", "centre": "attractive", "energy_released_eV": {"HSE06": 2.49, "DD-r²SCAN": 3.02, "HISS": 3.05, "r²SCAN": 2.15}, "Marcus's_barrier_eV": {"HSE06": 0.22, "DD-r²SCAN": 0.41, "HISS": 0.34, "r²SCAN": 0.29}, "emitted_light_eV": {"HSE06": 0.97, "DD-r²SCAN": 1.41, "HISS": 1.36, "r²SCAN": 0.97}, "its_width_at_0_K_eV": {"HSE06": 0.55, "DD-r²SCAN": 0.57, "HISS": 0.57, "r²SCAN": 0.54}, "doubts_on_the_cross_section": "The coupling along the line is very weak, as it is where symmetry forbids it, so other vibrations, or a band just past the edge, may carry the capture. An attractive centre often captures much faster through its hydrogen-like states.", "direct_multiphonon_cross_section_at_300_K_cm²": {"HSE06": 5.9e-20, "DD-r²SCAN": 1.2e-21, "HISS": 2.7e-21, "r²SCAN": 5.9e-20}, "its_range_among_the_hybrids_in_decades": 1.7, "in_HSE06": {"coupling_eV_per_u½Å": 0.0006, "coupling_taken_at": "Hf_In–O_i(+2)", "Sommerfeld_factor_at_300_K": 14.0, "coefficient_at_300_K_cm³_per_s": 1.4e-12, "cross_section_cm²": {"150 K": 1.9e-20, "450 K": 1.2e-19}, "its_activation_energy_near_300_K_eV": 0.05}}, "hole_capture": {"reaction": "Hf_In–O_i(+1) + h⁺ → Hf_In–O_i(+2)", "centre": "repulsive", "energy_released_eV": {"HSE06": 0.53, "DD-r²SCAN": 1.06, "HISS": 0.99, "r²SCAN": -0.36}, "barrier_rests_on_an_extended_curve_in": "r²SCAN", "barrier_on_the_curves_eV": {"DD-r²SCAN": 0.02, "HISS": 0.05}, "Marcus's_barrier_eV": {"HSE06": 0.13, "DD-r²SCAN": 0.03, "HISS": 0.06, "r²SCAN": 0.47}, "absorbed_light_that_frees_the_carrier_eV": {"HSE06": 2.05, "DD-r²SCAN": 2.67, "HISS": 2.69, "r²SCAN": 0.82}, "direct_multiphonon_cross_section_at_300_K_cm²": {"HSE06": 8.1e-21, "DD-r²SCAN": 4.7e-19, "HISS": 1.4e-19, "r²SCAN": "under 1e-24"}, "its_range_among_the_hybrids_in_decades": 1.8, "in_HSE06": {"coupling_eV_per_u½Å": 0.0063, "coupling_taken_at": "Hf_In–O_i(+2)", "Sommerfeld_factor_at_300_K": 0.00055, "coefficient_at_300_K_cm³_per_s": 6.6e-14, "cross_section_cm²": {"150 K": 9.3e-23, "450 K": 6.5e-20}, "its_activation_energy_near_300_K_eV": 0.15}}, "agreement_between_methods": {"the_level_lies": {"in the gap's lower half": "HSE06, DD-r²SCAN and HISS", "outside the gap": "r²SCAN"}, "the_lower_barrier_on_the_curves_is": {"neither, within 0.05 eV or both too high": "HSE06", "the hole's": "DD-r²SCAN and HISS", "the electron's": "r²SCAN"}, "the_electron's_capture_is": {"inverted": "HSE06, DD-r²SCAN, HISS and r²SCAN"}, "the_hole's_capture_is": {"not inverted": "HSE06, DD-r²SCAN, HISS and r²SCAN"}, "range_of_λ_among_the_hybrids_as_percent_of_its_mean": 14}, "atoms_in_HSE06": {"orbital_that_takes_the_carrier": "By Löwdin's projections at x = 0.5 and one k-point, which can make like atoms differ, it has 44% on O1 (mostly p) and 32% on O2 (mostly p), and 1% on the half of the atoms that is furthest from the defect.", "bonds_and_near_distances_that_change_most_Å_from_+2_to_+1": ["Ga1–O1 2.218 → 1.980", "In2–O2 2.270 → 2.106", "In1–O2 2.261 → 2.103", "Hf1–O2 3.104 → 2.949", "O1–O2 1.303 → 1.420", "O8–Hf1 2.249 → 2.364"], "columns": "atom | place at x = 0, in Å from the defect's middle | move to x = 1, in Å | moments at x = 0 and 1, in μB | Bader charges likewise", "nearest_atoms": ["O1 | -0.60 -0.35 -0.92 | 0.03 0.02 -0.07 | 0.49 0.00 | -0.38 -0.72", "Hf1 | 0.60 0.35 0.92 | -0.06 -0.04 -0.12 | 0.00 0.00 | 2.75 2.77", "O2 | -1.71 -0.99 -0.65 | -0.03 -0.01 0.13 | 0.37 0.00 | -0.45 -0.71", "O3 | 2.29 1.33 1.55 | -0.05 -0.03 -0.04 | 0.00 0.00 | -1.35 -1.35", "O4 | -1.25 1.13 1.39 | 0.00 0.04 -0.01 | 0.00 0.00 | -1.33 -1.34", "O5 | 0.35 -1.65 1.39 | 0.03 -0.02 -0.01 | 0.00 0.00 | -1.33 -1.34", "O6 | 0.51 2.04 -0.44 | 0.01 0.06 -0.03 | 0.01 0.00 | -1.33 -1.33", "O7 | 2.02 -0.57 -0.45 | 0.06 -0.01 -0.03 | 0.01 0.00 | -1.33 -1.34", "Ga1 | -1.16 -0.67 -3.04 | 0.05 0.03 0.18 | 0.01 0.00 | 2.00 2.02", "O8 | 0.58 0.33 3.17 | -0.03 -0.01 0.00 | 0.00 0.00 | -1.36 -1.36", "O9 | 0.46 0.26 -3.13 | 0.07 0.03 -0.01 | 0.00 0.00 | -1.31 -1.32", "In1 | -3.04 0.28 0.67 | 0.03 -0.01 -0.10 | 0.01 0.00 | 1.99 2.00", "In2 | -1.28 -2.78 0.68 | 0.00 0.03 -0.10 | 0.01 0.00 | 1.99 1.99"]}, "curves_in_HSE06": {"columns": "x | Q in u½Å | the cell's energy in eV above its own minimum, of Hf_In–O_i(+2) | of Hf_In–O_i(+1). Brackets mark a point that the curve leaves out, as one charge's electrons are changing their state there or before it, and a dash one that wasn't obtained.", "points": ["-1.61 | -5.55 | 2.580 | (6.349)", "-1.16 | -4.02 | 1.388 | (4.942)", "-0.75 | -2.60 | 0.595 | 3.568", "-0.37 | -1.26 | 0.142 | 2.269", "0.00 | 0.00 | 0.000 | 1.261", "0.25 | 0.86 | 0.065 | 0.727", "0.50 | 1.73 | 0.256 | 0.331", "0.75 | 2.59 | 0.555 | 0.085", "1.00 | 3.45 | (0.870) | 0.000", "1.32 | 4.57 | (1.029) | 0.150", "1.64 | 5.68 | – | 0.613", "1.96 | 6.77 | – | 1.414", "2.29 | 7.89 | – | 2.617"]}, "host_crystal": {"primitive_cell_Å": ["6.6346 0.0248 0.0275", "-1.6479 2.8543 0.0000", "1.6985 0.9806 8.6074"], "supercell_matrix": [[-2, -3, 1], [0, 3, -1], [-1, -3, -1]], "nearest_image_Å": 13.2, "means_over_directions_in_r²SCAN": {"optical_permittivity": 4.05, "static_permittivity": 11.9, "mean_longitudinal_optical_phonon_meV": 70}, "masses_of_one_band_and_valley_in_HSE06": {"electron": {"density_of_states": 0.25, "harmonic_mean": 0.25}, "hole": {"density_of_states": 2.1, "harmonic_mean": 1.7}}}, "notes_on_the_results": {"notes_with_values_in_HSE06_unless_they_name_another_method": ["In r²SCAN the level lies outside the gap, so one of the two charges would give up its carrier to a band."]}, "run_times": ["HSE06 relaxation and search for lower electronic states in our DFT code, 3 runs (169 atoms): 24 to 29 s each on one H100.", "HSE06 in our DFT code: both charges' relaxations, the points of both curves, and the searches for lower electronic states (169 atoms): 231 s on one H100.", "HSE06 relaxation of the perfect supercell, and band edges in the primitive cell, in our DFT code (168 atoms): 20 s on one H200.", "HSE06 electron–phonon couplings with the band edges in our DFT code (169 atoms): 143 s on one H100.", "DD-r²SCAN in our DFT code: both charges' relaxations, the points of both curves, and the searches for lower electronic states (169 atoms): 293 s on one H100.", "DD-r²SCAN relaxation of the perfect supercell, and band edges in the primitive cell, in our DFT code (168 atoms): 27 s on one H200.", "HISS in our DFT code: both charges' relaxations, the points of both curves, and the searches for lower electronic states (169 atoms): 300 s on one H100.", "HISS relaxation of the perfect supercell, and band edges in the primitive cell, in our DFT code (168 atoms): 41 s on one H200.", "r²SCAN in our DFT code: both charges' relaxations, the points of both curves, and the searches for lower electronic states (169 atoms): 1,473 s on 32 vCPUs (AMD EPYC 9755).", "r²SCAN relaxation of the perfect supercell, and band edges in the primitive cell, in our DFT code (168 atoms): 18 s on 32 vCPUs (AMD EPYC)."]}